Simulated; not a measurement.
{"formula": "RbF", "space_group": "Fm-3m", "property": "the elastic constants, and the bulk, shear and Young's moduli", "method": {"name": "small strains, starting from the crystal as relaxed in PBE+D3", "program": "our DFT code", "run_in": "PBE+D3", "as_run": ["Our DFT code strained the relaxed crystal, in PBE+D3."], "in_general": "The cell is strained slightly along each independent direction, its atoms are relaxed, and the elastic constants are read from the stresses, in the ground state's own method and magnetic order. The moduli are Hill's means for a dense polycrystal at 0 K. They say how a perfect crystal gives at first, and nothing of when it yields or breaks. Our DFT code, VASP or ABINIT gives the forces and stresses, and our own scripts fit the constants to them. Outside our DFT code they also relax the atoms, and they correct VASP's stress for its cutoff."}, "notes": ["Our DFT code strained the relaxed crystal, in PBE+D3."], "structure": {"cell": {"a": 5.671}, "sites": [["Rb", "4a", 0, 0, 0], ["F", "4b", 0.5, 0.5, 0.5]], "relaxed_in": "PBE+D3", "starting_structure": "a measured one from the Crystallography Open Database"}, "values": {"bulk_modulus_in_GPa": 27, "shear_modulus_in_GPa": 14, "Young's_modulus_in_GPa": 36}, "notes_on_the_results": {"notes": ["Elastic constants in GPa (atoms relaxed under strains of about 1%): C₁₁ = 57.7, C₁₂ = 12.2, C₄₄ = 9.9.", "A polycrystal, by Hill's mean: bulk modulus 27.3 GPa, shear modulus 14.0 GPa, Young's modulus 35.8 GPa, Poisson's ratio 0.28."]}, "run_times": {"this_calculation": ["Our DFT code, PBE+D3 relaxation in a fixed cell for the elastic constants, 2 runs (2 atoms, 7×7×7 k-mesh, 1 step): 1 s each on 4 vCPUs."]}}